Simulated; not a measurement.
{"formula": "Ba3Ga3N5", "space_group": "C2/c", "property": "surface energy and band edges", "of": {"face": "(1 0 0)", "termination": "Ba, with Ba at 0.27 Å and 2 N at 0.82 Å beneath it as cut"}, "method": {"name": "r²SCAN on a slab, with HSE06 for the band edges that are marked so", "program": "dft", "known_error": "In our tests on ten faces, ionisation energies were on average 0.4 eV off in HSE06 and 0.8 in r²SCAN, and up to 1.1 and 1.7 too low (MgO), and seven faces' affinities 0.3 and 0.4 eV off on average, and up to 0.9 and 1.2; the surface energy is untested."}, "notes": ["The band edges are the crystal's own, and leave out the face's states in the gap.", "The cut breaks 12.4 Ba–N (2.68 to 2.97 Å) bonds per nm², for the two new faces together.", "The slab is bare and stoichiometric. A learned potential (PET-OMat) chose its cut and starting positions, from which r²SCAN relaxed it, with its middle held. A reconstruction may have been missed.", "The remaining notes are on the crystal's structure and ground state.", "The gap in r²SCAN is typically 20 to 30% too narrow, by our tests."], "caution": "Some of these results are doubtful; see the notes after them.", "values": {"surface_energy_J_per_m2": 0.62, "ionisation_energy_eV": 2.08, "electron_affinity_eV": 0.15, "ionisation_energy_hse06_eV": 2.45, "electron_affinity_hse06_eV": -0.1, "gap_at_face_eV": 1.28, "empty_surface_states_below_conduction_bottom_eV": 0.66, "tensile_surface_stress_averaged_over_directions_N_per_m": 1.4, "outer_atoms_move_out_from_slab_middle_A": {"Ba": -0.16}}, "structure": {"cell": {"a": 16.783, "b": 8.333, "c": 11.651, "beta": 109.81}, "sites": [["Ba", "4e", 0, 0.1554, 0.25], ["Ba", "4e", 0, 0.6617, 0.25], ["Ba", "8f", 0.189, 0.4096, 0.3841], ["Ba", "8f", 0.206, 0.1248, 0.8374], ["Ga", "8f", 0.0793, 0.0675, 0.9984], ["Ga", "8f", 0.0796, 0.4355, 0.0568], ["Ga", "8f", 0.0977, 0.245, 0.5497], ["N", "8f", 0.0302, 0.3987, 0.4211], ["N", "8f", 0.0446, 0.0743, 0.617], ["N", "8f", 0.137, 0.2682, 0.0031], ["N", "8f", 0.1514, 0.1033, 0.4612], ["N", "8f", 0.1564, 0.4079, 0.6735]], "relaxed_in": "r²SCAN", "starting_structure": "a measured one from the Crystallography Open Database", "slab": {"atoms": 132, "thickness_A": 23.7, "surface_cell": {"a": 8.33, "b": 11.65, "gamma": 90.0}}}, "ground_state": {"method": "r²SCAN", "program": "dft", "energy_above_hull_meV_per_atom": 8, "magnetic_order": "none"}, "notes_on_the_results": {"notes": ["The lowest of the face's empty states lies only 0.81 eV under the vacuum level, and so may reach well outside the face.", "The remaining notes are on the crystal's structure and ground state.", "Learned potentials relaxed some other structures of this formula and put them higher, and DFT didn't calculate them, so one may still be lower."]}, "run_times": {"this_property": ["The learned potential PET-OMat, first guess at the structure, which DFT may not use (44 atoms): 12 s on 4 vCPUs (AMD EPYC).", "The learned potential PET-OMat, screening and relaxations of candidate slabs, 4 runs: from 1.9 min (at most 128 atoms, 1 face) to 9.4 min (at most 200 atoms, 8 faces) on 16 vCPUs, summing to 21 min.", "r²SCAN relaxation in a fixed cell (88 atoms, 4 k-points, cell with vacuum, 5 steps): 5 s on one H100 GPU.", "r²SCAN relaxation in a fixed cell, 7 runs (cell with vacuum): from 24 s (44 atoms, 4 k-points, 6 steps) to 9.6 min (176 atoms, 15 k-points, 6 steps) on 16 vCPUs, summing to 17 min.", "r²SCAN single point, 3 runs: from 53 s (44 atoms, 24 k-points) to 2.6 min (88 atoms, 6 k-points, cell with vacuum) on 4 vCPUs (Intel Xeon 6975P-C), summing to 4.9 min.", "r²SCAN single point, 13 runs: from 11 s (44 atoms, 4 k-points, cell with vacuum) to 8.8 min (176 atoms, 28 k-points, cell with vacuum) on 16 vCPUs (AMD EPYC), summing to 22 min.", "r²SCAN single point with band energies, 4 runs: from 8 s (44 atoms, 15 k-points, bands at 1 k-point) to 16 min (176 atoms, 28 k-points, bands at 14 k-points, cell with vacuum) on 16 vCPUs (AMD EPYC), summing to 21 min.", "HSE06 single point with band energies (44 atoms, 15 k-points, bands at 1 k-point): 39 s on 32 vCPUs (AMD EPYC).", "HSE06 single point, 3 runs (cell with vacuum): from 49 s (44 atoms, 4 k-points) to 13 min (88 atoms, 6 k-points) on 16 vCPUs (AMD EPYC), summing to 17 min.", "Together these used 27 vCPU-hours and 5 s of an H100.", "These runs were for 4 cuts of its faces together."]}}